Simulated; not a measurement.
{"formula": "CaIrGa4", "space_group": "Cmcm", "property": "optical response and colour of a metal", "method": {"name": "r²SCAN", "program": "dft", "known_error": "In our tests on 21 metals, its reflectance near 633 nm missed the measured one by 4 percentage points in the median, but by 19 to 28 in copper, TiN and AuAl₂, and in an earlier test by 38 in VN."}, "notes": ["The spectrum is that of independent particles, without local fields or spin–orbit coupling. The free electrons' damping isn't calculated, but taken as 0.1 eV. The transitions between bands are smeared by 0.1 eV, and their lifetimes, which would smooth peaks and dips, are left out.", "A reflectance is a flat surface's at normal incidence, and the colour is that of its mirror reflection in daylight. They and ε are means over polarisations. The film is free-standing and has that mean ε, and the sunlight is AM1.5G. The sphere is far smaller than the wavelength, and a value for a range is a mean over photon energy.", "The lowest plasmon is taken as the first energy at which ε₁ rises through zero with an ε₂ under 2, or under 5 if that zero is sharp. The strongest peak of energy loss can lie far higher. Over 8 eV ε₁ often grazes zero, so the plasmon can be many eV wide, and another zero could have counted. Its energy hasn't been tested against measurement."], "values": {"unscreened_plasma_energy_of_free_electrons_eV": 4.82, "least_unscreened_plasma_energy_over_polarisations_eV": 4.08, "polarisation_of_plasmon_and_onset": "along a", "lowest_plasmon_eV": 14.33, "interband_onset_eV": null, "reflectance_percent": {"450 nm": 57, "550 nm": 62, "633 nm": 63, "650 nm": 63}, "permittivity_at_633_nm": {"ε1": -9.0, "ε2": 20}, "interband_ε2": {"0.5 eV": 95, "0.75 eV": 65, "1 eV": 47, "1.25 eV": 33, "1.5 eV": 27, "2 eV": 19, "3 eV": 14, "5 eV": 6.3}, "plasmonic_quality_−ε1/ε2_at_633_nm": 0.45, "colour_CIELAB": {"L*": 83, "a*": 0, "b*": 4, "C*": 4}, "sunlight_absorbed_by_an_opaque_piece_percent": 33, "daylight_through_a_10_nm_film_percent": 24, "width_of_hyperbolic_range_eV": 0.0, "absorption_of_a_small_sphere_in_water_um2_per_um3": {"400 to 700 nm": 16, "700 to 1350 nm": 4.1}, "mean_interband_ε2_from_800_to_2500_nm": 50}, "structure": {"cell": {"a": 4.198, "b": 15.645, "c": 6.679}, "sites": [["Ca", "4c", 0, 0.3746, 0.25], ["Ir", "4c", 0, 0.7212, 0.25], ["Ga", "4a", 0, 0, 0], ["Ga", "4c", 0, 0.5638, 0.25], ["Ga", "8f", 0, 0.1815, 0.0493]], "relaxed_in": "r²SCAN", "starting_structure": "a calculated one from the Alexandria database"}, "ground_state": {"method": "r²SCAN", "program": "dft", "energy_above_hull_meV_per_atom": 76, "magnetic_order": "none"}, "notes_on_the_results": {"notes": ["The free electrons' plasma energy is 4.82 eV (6.0 along a, 4.1 along b and 4.2 along c). The plasmon is given for light polarised along a, where the crystal conducts best. With the transitions between bands, the lowest plasmon lies at 14.33 eV, where that polarisation's ε₁ rises through zero and ε₂, with the free electrons' part, is 0.58.", "For light polarised along a, the ε₂ of the transitions between bands is already over 1 at 0.3 eV, the lowest energy that is looked at, so no onset is given. A clear window, in which it stays under 1 just above the plasmon, is looked for only where the plasmon lies under 5 eV.", "At 633 nm, by axis, ε is −15 + 17i along a, 1.3 + 16i along b and −13 + 27i along c. Depending on the polarisation, it reflects 72% along a, 49% along b and 68% along c, a contrast of 23 points.", "The absorption of a small sphere of it in water has no strong, clear peak between 0.5 and 5 eV, but rises to 84 μm² per μm³ by 5 eV. The sphere's plasmon needs ε₁ near −3.5 and a small ε₂.", "From 1.91 eV to 2.36 eV, ε₁ is negative for one polarisation and positive for another. But to count as hyperbolic it has to be larger in size than ε₂ in both, and no such range is 0.05 eV wide. Within that stretch it comes nearest at 2.08 eV, where ε is −14 + 15i along a, 3.2 + 18i along b and −13 + 21i along c.", "The remaining notes are on the crystal's structure and ground state.", "Another structure of this formula, one built by analogy with a form of CaIrIn₄, in space group Pmma, lies 34 meV per atom below the crystal."]}, "run_times": {"this_property": ["r²SCAN single point with independent-particle optics (12 atoms, 360 k-points, 180-point k-mesh for the optics, 167 bands, k·p interpolation between the k-points): 4.5 min on 4 vCPUs (Intel Xeon)."]}}